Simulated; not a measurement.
{"formula": "Ba2Pd4CuGa3", "space_group": "P-4m2", "property": "electric field gradients and quadrupole couplings", "method": {"name": "r²SCAN", "program": "our DFT code", "known_error": "In our tests on 74 crystals, 83 quadrupole couplings of various elements lay typically 10% from the measured ones, and within 25% four times in five, though small ones can be far off."}, "notes": ["The gradients are for atoms at rest. Vzz is the tensor's principal value of largest size. A coupling is the size of eQVzz/h, for the isotope's tabulated quadrupole moment Q (Stone, IAEA, INDC(NDS)-0833, 2021). A site's number counts its element's sites in the structure's order."], "caution": "Some of these results are doubtful; see the notes after them.", "values": {"sites": {"Ba": {"Vzz_1e21_V_per_m2": -1.95, "asymmetry": 0.99, "isotope": "137Ba", "quadrupole_coupling_size_MHz": 11.1, "highest_NQR_line_MHz": 6.4}, "Pd1": {"Vzz_1e21_V_per_m2": 7.74, "asymmetry": 0.0, "isotope": "105Pd", "quadrupole_coupling_size_MHz": 124, "highest_NQR_line_MHz": 37.1}, "Pd2": {"Vzz_1e21_V_per_m2": 9.53, "asymmetry": 0.0, "isotope": "105Pd", "quadrupole_coupling_size_MHz": 152, "highest_NQR_line_MHz": 45.6}, "Pd3": {"Vzz_1e21_V_per_m2": -5.58, "asymmetry": 0.54, "isotope": "105Pd", "quadrupole_coupling_size_MHz": 89.0, "highest_NQR_line_MHz": 25.4}, "Cu": {"Vzz_1e21_V_per_m2": 1.69, "asymmetry": 0.0, "Vzz_axis": "along c", "isotope": "63Cu", "quadrupole_coupling_size_MHz": 9.01, "highest_NQR_line_MHz": 4.5}, "Ga1": {"Vzz_1e21_V_per_m2": null}, "Ga2": {"Vzz_1e21_V_per_m2": -2.94, "asymmetry": 0.29, "isotope": "69Ga", "quadrupole_coupling_size_MHz": 12.2, "highest_NQR_line_MHz": 6.17}}}, "structure": {"cell": {"a": 4.501, "c": 10.303}, "sites": [["Ba", "2g", 0, 0.5, 0.2523], ["Pd", "1a", 0, 0, 0], ["Pd", "1b", 0.5, 0.5, 0], ["Pd", "2g", 0, 0.5, 0.6262], ["Cu", "1c", 0.5, 0.5, 0.5], ["Ga", "1d", 0, 0, 0.5], ["Ga", "2g", 0, 0.5, 0.8833]], "relaxed_in": "r²SCAN", "starting_structure": "a calculated one from the Alexandria database"}, "ground_state": {"method": "r²SCAN", "program": "our DFT code", "energy_above_hull_meV_per_atom": 74, "magnetic_order": "none"}, "notes_on_the_results": {"notes": ["In 10²¹ V/m², Vzz comes out as +0.41 (asymmetry 0.00) at Ga1. That isn't given as a value, since it changes much with the k-points.", "By Löwdin's projections, Cu's d orbitals hold 9.78 electrons, and dxy + dx²−y² − (dxz + dyz)/2 − dz² is −0.02, with z along the axis of Vzz. These counts move charge from anions to cations, so they compare only between sites with like neighbours, and to about 0.03 electron. A positive imbalance makes Vzz more positive, but uneven p orbitals, which aren't counted, often outweigh it.", "The gradient at Pd1, Pd2 and Pd3 is what is left of large parts that cancel. In our repeats of gradients over 0.3 × 10²¹ V/m² that passed our other checks, our DFT code's and VASP's sizes differed by over a quarter at 3 of 36 sites of Pd and 12 of 55 of Pt.", "At Ba, Pd1, Pd2, Pd3 and Ga2, a coarser mesh of k-points may change the gradient by up to a quarter, or by 0.04 × 10²¹ V/m² where it is small.", "Where the asymmetry is near 1, Vzz's sign and axis say little."]}, "run_times": {"this_property": ["Our DFT code, r²SCAN single point with electric field gradients, 2 runs (10 atoms): 28 s (968 k-points) and 41 s (1,960 k-points) on 16 vCPUs (AMD EPYC).", "Our DFT code, r²SCAN single point (10 atoms, 432 k-points): 63 s on 4 vCPUs (AMD EPYC).", "Together these used 23 vCPU-minutes."]}}